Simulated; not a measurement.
{"material": "amorphous Si₆₀Ca₃₃Al₇ oxynitride with 8% N", "family": "silicate glasses and oxynitrides", "design": {"base": "Si", "second": "Al", "second_percent": 7, "third": "Ca", "third_percent": 33, "fourth": null, "fourth_percent": 0, "nitrogen": 8}, "nominal_atomic_percent": {"Al": 2.72, "Ca": 12.83, "N": 4.89, "O": 56.23, "Si": 23.33}, "method": "One cell of this glass, which learned potentials quenched from the melt and DFT then relaxed. One cell's values scatter about the glass's. Springs kept the hot anions from pairing. So fast a quench leaves more disorder than a real glass has, and the composition may really crystallise or unmix. VASP then calculated the cells in r²SCAN+rVV10 at one k-point, without spin. A cell counts as relaxed if no force is over 0.15 eV/Å. A learned potential proposes how the ions follow a strain or a field, and directions in which it slides are pinned. That can leave one cell's modulus a fifth too high. The moduli are Voigt's averages, an upper bound. Neighbours are counted within 1.32 times the cation's usual distance to its three nearest anions, and their means are over the cations. The mean bond length averages each kind of bond's median. The formation energy is from the elements' crystals and molecules, whose runs had their own cutoff and k-meshes, with no correction. The electrons' responses are plain r²SCAN's. The spectrum is of independent electrons on a finer mesh, with the empty bands raised by HSE06's shift. Tauc's line is fitted where α is 30,000 to 200,000 per cm, and no gap is given where it ends well below the cells' lowest transitions. The index is at 633 nm, from ε∞ in a finite field, with that spectrum's dispersion.", "check_against_measurements": {"summary": "Against measurements on dense films and bulk glasses of oxides and oxynitrides, this method's mean error, and its root-mean-square error in a change, were: density 1% low and 5% (45 cases); Young's modulus 18% low and 21% (29 cases); index 1% high and 3% (34 cases); dielectric constant κ 3% low and 37% (76 cases); Tauc gap 13% low and 23% (31 cases, and 1 with no value). Over amorphous materials of all sorts, they were 1% high and 2% for 50 bond lengths, and 1% high and 13% for 53 coordination numbers. No formation energy or thermal conductivity was compared.", "properties": {"density": {"bar": "met", "least_change_taken_as_resolved": "12%"}, "Young's modulus": {"bar": "missed, with an error in a change of 21% (23% among films), against a bar of 11% and 64% for predicting no change", "least_change_taken_as_resolved": "26%"}, "refractive index": {"bar": "missed, with an error in a change of 4.1% among films, against a bar of 3.5% and 19% for predicting no change", "least_change_taken_as_resolved": "7%"}, "dielectric constant κ": {"bar": "missed, with an error in a change of 37% (45% among films), against a bar of 15% and 90% for predicting no change", "least_change_taken_as_resolved": "57%"}, "Tauc gap": {"bar": "missed, with an error in a change of 23%, against a bar of 9% and 39% for predicting no change", "least_change_taken_as_resolved": "26%"}, "mean bond length": {"bar": "missed, with an error in a change of 2.7% among films, against a bar of 2% and 22% for predicting no change", "least_change_taken_as_resolved": "4%"}, "mean coordination number": {"bar": "missed, with an error in a change of 13% (15% among films), against a bar of 10% and 69% for predicting no change", "least_change_taken_as_resolved": "17%"}}}, "atoms_in_the_cell": {"Al": 3, "Ca": 13, "N": 5, "O": 56, "Si": 23}, "density_g_per_cm3": 2.658, "youngs_modulus_gpa": 70.533, "mean_coordination": 4.59, "mean_bond_length_angstrom": 1.982, "formation_energy_ev_per_atom": -2.971, "bulk_modulus_gpa": 47.172, "shear_modulus_gpa": 28.195, "failures": [], "structure_from_the_learned_potential": {"cubic_cell_side_angstrom": 11.201, "positions_angstrom": {"Al": [[8.446, 1.965, 6.62], [6.776, 6.115, 9.055], [6.222, 5.169, 6.184]], "Ca": [[10.18, 4.439, 7.672], [7.57, 2.98, 1.757], [9.599, 6.198, 10.586], [7.336, 6.528, 2.588], [6.417, 10.127, 5.963], [1.632, 10.907, 4.464], [3.614, 7.962, 10.631], [4.983, 10.819, 1.066], [10.697, 1.974, 10.642], [10.462, 8.593, 2.991], [1.288, 6.007, 4.985], [3.702, 5.721, 7.927], [0.028, 10.872, 7.381]], "N": [[0.674, 1.777, 5.342], [1.009, 7.891, 1.32], [7.058, 9.947, 8.183], [9.858, 8.942, 7.891], [3.598, 1.955, 9.652]], "O": [[8.664, 2.484, 8.31], [5.275, 5.927, 10.038], [2.359, 8.651, 3.633], [0.881, 4.365, 6.467], [6.587, 4.839, 0.956], [7.889, 7.447, 9.086], [10.804, 6.296, 3.687], [5.365, 9.206, 10.426], [7.65, 8.182, 6.448], [5.845, 0.432, 9.965], [6.925, 0.839, 2.262], [8.767, 4.794, 2.52], [1.058, 10.397, 2.355], [2.157, 4.069, 9.014], [9.68, 1.277, 3.868], [7.98, 4.808, 9.376], [4.832, 2.431, 4.962], [0.798, 7.561, 6.717], [6.678, 3.524, 6.589], [4.173, 3.894, 0.216], [7.015, 1.202, 5.843], [1.831, 5.716, 11.071], [8.073, 10.52, 4.25], [7.808, 10.013, 10.751], [9.057, 10.233, 1.818], [4.455, 6.294, 1.19], [9.636, 6.569, 6.348], [2.859, 7.794, 8.414], [11.097, 5.3, 1.399], [4.65, 9.55, 4.737], [2.683, 2.494, 7.053], [8.515, 2.628, 10.92], [6.825, 9.426, 2.001], [9.462, 3.119, 5.739], [6.215, 2.916, 9.478], [4.506, 4.486, 3.178], [10.937, 4.125, 10.091], [5.903, 6.073, 7.586], [5.137, 1.5, 7.527], [3.139, 7.573, 5.843], [1.991, 9.905, 6.735], [1.734, 3.002, 0.125], [3.341, 9.322, 1.212], [10.71, 10.104, 4.796], [10.895, 3.637, 3.521], [2.275, 5.787, 2.575], [0.908, 1.569, 8.855], [4.51, 4.914, 5.754], [4.445, 7.051, 3.654], [8.596, 7.791, 3.995], [10.715, 6.389, 8.684], [2.507, 3.679, 4.663], [9.348, 0.448, 6.369], [7.317, 5.906, 5.079], [3.742, 1.433, 1.189], [8.613, 7.697, 0.913]], "Si": [[8.369, 7.128, 5.417], [1.608, 3.029, 5.917], [9.506, 11.137, 4.832], [7.687, 10.727, 2.676], [10.512, 2.493, 4.627], [5.203, 5.125, 0.253], [5.83, 2.194, 6.23], [4.099, 3.839, 4.623], [10.306, 5.022, 2.859], [10.535, 7.463, 7.508], [2.281, 2.394, 8.63], [8.171, 8.696, 8.0], [3.345, 2.485, 0.115], [1.229, 6.275, 1.338], [2.23, 8.358, 7.04], [6.491, 10.098, 9.717], [3.734, 8.309, 4.464], [7.837, 3.171, 9.563], [1.957, 9.131, 1.993], [8.101, 9.196, 0.892], [1.293, 4.327, 10.394], [5.202, 1.673, 9.149], [3.89, 5.909, 2.653]]}}, "structure_relaxed_by_dft": {"cubic_cell_side_angstrom": 11.142, "positions_angstrom": {"Al": [[8.405, 1.951, 6.603], [6.73, 6.106, 8.993], [6.171, 5.147, 6.137]], "Ca": [[10.148, 4.427, 7.622], [7.508, 2.954, 1.764], [9.548, 6.171, 10.516], [7.277, 6.49, 2.564], [6.339, 10.079, 5.958], [1.644, 10.866, 4.439], [3.578, 7.915, 10.593], [4.951, 10.761, 1.102], [10.612, 1.964, 10.565], [10.424, 8.538, 2.98], [1.316, 6.019, 4.948], [3.669, 5.709, 7.877], [0.057, 10.849, 7.346]], "N": [[0.658, 1.755, 5.337], [0.984, 7.855, 1.304], [7.014, 9.913, 8.15], [9.817, 8.922, 7.845], [3.558, 1.927, 9.613]], "O": [[8.63, 2.472, 8.285], [5.22, 5.892, 9.95], [2.306, 8.553, 3.632], [0.9, 4.366, 6.409], [6.573, 4.815, 0.904], [7.857, 7.425, 9.043], [10.762, 6.248, 3.67], [5.364, 9.114, 10.412], [7.618, 8.168, 6.399], [5.789, 0.414, 9.965], [6.862, 0.813, 2.282], [8.702, 4.755, 2.531], [1.048, 10.347, 2.362], [2.152, 4.062, 8.954], [9.615, 1.235, 3.852], [7.928, 4.796, 9.306], [4.81, 2.389, 4.915], [0.823, 7.566, 6.664], [6.619, 3.504, 6.567], [4.124, 3.886, 0.223], [6.983, 1.182, 5.823], [1.825, 5.697, 11.002], [8.014, 10.426, 4.268], [7.792, 9.968, 10.705], [9.004, 10.167, 1.84], [4.455, 6.28, 1.174], [9.602, 6.553, 6.304], [2.855, 7.782, 8.397], [11.025, 5.261, 1.378], [4.61, 9.559, 4.632], [2.701, 2.502, 6.996], [8.461, 2.627, 10.886], [6.779, 9.34, 2.002], [9.399, 3.103, 5.7], [6.17, 2.891, 9.434], [4.52, 4.454, 3.137], [10.86, 4.112, 10.007], [5.865, 6.078, 7.519], [5.101, 1.443, 7.497], [3.184, 7.572, 5.839], [2.034, 9.906, 6.707], [1.698, 2.983, 0.119], [3.338, 9.258, 1.245], [10.673, 10.025, 4.791], [10.843, 3.579, 3.474], [2.269, 5.751, 2.555], [0.882, 1.594, 8.771], [4.464, 4.874, 5.707], [4.44, 7.017, 3.639], [8.554, 7.753, 3.944], [10.696, 6.371, 8.632], [2.485, 3.626, 4.579], [9.304, 0.436, 6.363], [7.278, 5.874, 5.041], [3.721, 1.434, 1.222], [8.581, 7.629, 0.915]], "Si": [[8.329, 7.099, 5.374], [1.607, 3.013, 5.866], [9.453, 11.044, 4.834], [7.629, 10.64, 2.697], [10.449, 2.46, 4.597], [5.172, 5.097, 0.226], [5.785, 2.163, 6.207], [4.074, 3.794, 4.569], [10.249, 4.974, 2.842], [10.504, 7.45, 7.461], [2.276, 2.394, 8.567], [8.136, 8.677, 7.958], [3.307, 2.47, 0.131], [1.213, 6.241, 1.327], [2.25, 8.354, 7.017], [6.459, 10.039, 9.69], [3.718, 8.281, 4.426], [7.788, 3.165, 9.523], [1.934, 9.073, 1.989], [8.063, 9.129, 0.895], [1.275, 4.311, 10.328], [5.159, 1.641, 9.119], [3.885, 5.878, 2.63]]}}, "run_times": ["melt and quench on the learned potential PET-MAD-S 1.6 (with VASP's single points, to correct its pressure), 6 runs (98 to 103 atoms): 7,583 to 10,697 s each on 4 vCPUs (AMD EPYC).", "r²SCAN+rVV10 relaxation in VASP, 6 runs (98 to 103 atoms): 364 to 1,083 s each on 16 vCPUs (AMD EPYC, Intel Xeon).", "r²SCAN response to a field in VASP, 4 runs (100 to 103 atoms): 941 to 2,026 s each on 16 vCPUs (AMD EPYC, Intel Xeon).", "r²SCAN+rVV10 force constants in VASP, 4 runs (100 to 103 atoms): 545 to 1,341 s each on 16 vCPUs (AMD EPYC, Intel Xeon).", "r²SCAN+rVV10 elastic constants in VASP, 6 runs (98 to 103 atoms): 744 to 2,451 s each on 16 vCPUs (AMD EPYC, Intel Xeon).", "HSE06 levels in VASP, 4 runs (100 to 103 atoms): 184 to 235 s each on 16 vCPUs (AMD EPYC, Intel Xeon).", "r²SCAN optical spectrum in VASP, 4 runs (100 to 103 atoms): 563 to 987 s each on 16 vCPUs (AMD EPYC)."]}